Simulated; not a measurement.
{"formula": "BaMo2O5(SeO3)2", "space_group": "Cmc2_1", "property": "infrared spectrum", "method": {"name": "r²SCAN, from the harmonic vibrations at Γ and the Born charges", "program": "dft", "known_error": "In our tests of r²SCAN on 200 measured infrared and Raman lines of 41 crystals, half of the frequencies were within 1.6% and nine in ten within 7%, soft ones worst, but no intensity was compared with a measurement."}, "notes": ["By symmetry, the optical modes are 23A2, seen in Raman spectra alone; and 24A1 + 22B1 + 24B2, seen in both Raman and infrared spectra.", "Only a few kinds of bond are examined in naming a mode's motion, so it may also stretch others.", "The lines are at their harmonic, transverse frequencies. Stability away from Γ wasn't calculated. Intensities are areas, averaged over directions and for a mole of the formula as it's written. A relative one has the largest as 100, and is null where symmetry forbids the line. Brackets give the direction of the field that is absorbed. Only the main shares of the kinetic energy are given.", "The remaining notes are on the crystal's structure and ground state.", "The gap in r²SCAN is typically 20 to 30% too narrow, by our tests."], "caution": "Some of these results are doubtful; see the notes after them.", "values": {"infrared_active_lines": 70, "strongest_line_cm-1": 567, "its_intensity_km_per_mol": 2395, "total_intensity_km_per_mol": 14496, "highest_polar_longitudinal_frequency_cm-1": 986, "lines": [{"frequency_cm-1": 34, "symmetry": "B2 (∥ b)", "relative_intensity": 0, "raman_active": true, "kinetic_energy": "O 82%"}, {"frequency_cm-1": 45, "symmetry": "A2", "relative_intensity": null, "raman_active": true, "kinetic_energy": "O 78%"}, {"frequency_cm-1": 59, "symmetry": "A1 (∥ c)", "relative_intensity": 0, "raman_active": true, "kinetic_energy": "Ba 54%, Mo 25%"}, {"frequency_cm-1": 68, "symmetry": "A2", "relative_intensity": null, "raman_active": true, "kinetic_energy": "Mo 33%, Se 27%, Ba 23%"}, {"frequency_cm-1": 70, "symmetry": "B2 (∥ b)", "relative_intensity": 0, "raman_active": true, "kinetic_energy": "Ba 79%"}, {"frequency_cm-1": 78, "symmetry": "B2 (∥ b)", "relative_intensity": 3, "raman_active": true, "kinetic_energy": "Ba 75%"}, {"frequency_cm-1": 79, "symmetry": "A2", "relative_intensity": null, "raman_active": true, "kinetic_energy": "O 37%, Ba 28%, Mo 21%"}, {"frequency_cm-1": 81, "symmetry": "A1 (∥ c)", "relative_intensity": 0, "raman_active": true, "kinetic_energy": "Ba 41%, O 27%, Mo 23%"}, {"frequency_cm-1": 89, "symmetry": "A1 (∥ c)", "relative_intensity": 3, "raman_active": true, "kinetic_energy": "Ba 72%"}, {"frequency_cm-1": 90, "symmetry": "A2", "relative_intensity": null, "raman_active": true, "kinetic_energy": "O 43%, Se 26%, Mo 26%"}, {"frequency_cm-1": 90, "symmetry": "B1 (∥ a)", "relative_intensity": 0, "raman_active": true, "kinetic_energy": "Mo 38%, O 37%, Se 25%"}, {"frequency_cm-1": 99, "symmetry": "A2", "relative_intensity": null, "raman_active": true, "kinetic_energy": "Se 39%, O 30%, Mo 18%"}, {"frequency_cm-1": 102, "symmetry": "B1 (∥ a)", "relative_intensity": 1, "raman_active": true, "kinetic_energy": "Ba 34%, Se 31%, O 22%"}, {"frequency_cm-1": 102, "symmetry": "B2 (∥ b)", "relative_intensity": 0, "raman_active": true, "kinetic_energy": "O 52%, Se 24%, Mo 20%"}, {"frequency_cm-1": 107, "symmetry": "B1 (∥ a)", "relative_intensity": 0, "raman_active": true, "kinetic_energy": "O 79%"}, {"frequency_cm-1": 108, "symmetry": "A1 (∥ c)", "relative_intensity": 0, "raman_active": true, "kinetic_energy": "Se 45%, O 41%"}, {"frequency_cm-1": 112, "symmetry": "B2 (∥ b)", "relative_intensity": 0, "raman_active": true, "kinetic_energy": "O 40%, Se 39%"}, {"frequency_cm-1": 114, "symmetry": "B1 (∥ a)", "relative_intensity": 3, "raman_active": true, "kinetic_energy": "O 44%, Mo 33%"}, {"frequency_cm-1": 122, "symmetry": "A2", "relative_intensity": null, "raman_active": true, "kinetic_energy": "O 39%, Mo 25%, Ba 23%"}, {"frequency_cm-1": 123, "symmetry": "A1 (∥ c)", "relative_intensity": 3, "raman_active": true, "kinetic_energy": "O 90%"}, {"frequency_cm-1": 125, "symmetry": "B1 (∥ a)", "relative_intensity": 5, "raman_active": true, "kinetic_energy": "O 36%, Se 30%, Ba 22%"}, {"frequency_cm-1": 135, "symmetry": "B2 (∥ b)", "relative_intensity": 0, "raman_active": true, "kinetic_energy": "O 43%, Mo 34%, Se 17%"}, {"frequency_cm-1": 151, "symmetry": "A1 (∥ c)", "relative_intensity": 0, "raman_active": true, "kinetic_energy": "Se 45%, O 42%"}, {"frequency_cm-1": 154, "symmetry": "A2", "relative_intensity": null, "raman_active": true, "kinetic_energy": "Se 41%, O 37%, Mo 18%"}, {"frequency_cm-1": 159, "symmetry": "B1 (∥ a)", "relative_intensity": 2, "raman_active": true, "kinetic_energy": "Se 41%, O 40%, Mo 15%"}, {"frequency_cm-1": 161, "symmetry": "A1 (∥ c)", "relative_intensity": 0, "raman_active": true, "kinetic_energy": "O 58%, Se 33%"}, {"frequency_cm-1": 162, "symmetry": "B2 (∥ b)", "relative_intensity": 0, "raman_active": true, "kinetic_energy": "O 57%, Se 34%"}, {"frequency_cm-1": 168, "symmetry": "B2 (∥ b)", "relative_intensity": 2, "raman_active": true, "kinetic_energy": "O 70%, Se 22%"}, {"frequency_cm-1": 178, "symmetry": "A2", "relative_intensity": null, "raman_active": true, "kinetic_energy": "O 53%, Mo 29%, Se 16%"}, {"frequency_cm-1": 182, "symmetry": "B1 (∥ a)", "relative_intensity": 4, "raman_active": true, "kinetic_energy": "O 57%, Se 28%"}, {"frequency_cm-1": 185, "symmetry": "A1 (∥ c)", "relative_intensity": 1, "raman_active": true, "kinetic_energy": "O 77%, Se 21%"}, {"frequency_cm-1": 198, "symmetry": "B1 (∥ a)", "relative_intensity": 0, "raman_active": true, "kinetic_energy": "O 81%, Mo 19%"}, {"frequency_cm-1": 204, "symmetry": "A2", "relative_intensity": null, "raman_active": true, "kinetic_energy": "O 65%, Mo 26%"}, {"frequency_cm-1": 212, "symmetry": "B2 (∥ b)", "relative_intensity": 0, "raman_active": true, "kinetic_energy": "O 53%, Mo 29%, Se 15%"}, {"frequency_cm-1": 212, "symmetry": "B1 (∥ a)", "relative_intensity": 9, "raman_active": true, "kinetic_energy": "O 58%, Mo 31%"}, {"frequency_cm-1": 228, "symmetry": "B1 (∥ a)", "relative_intensity": 92, "raman_active": true, "kinetic_energy": "O 67%, Mo 30%"}, {"frequency_cm-1": 229, "symmetry": "A1 (∥ c)", "relative_intensity": 11, "raman_active": true, "kinetic_energy": "O 76%, Mo 17%"}, {"frequency_cm-1": 233, "symmetry": "A1 (∥ c)", "relative_intensity": 3, "raman_active": true, "kinetic_energy": "O 47%, Se 27%, Mo 25%"}, {"frequency_cm-1": 248, "symmetry": "B2 (∥ b)", "relative_intensity": 0, "raman_active": true, "kinetic_energy": "O 68%, Se 17%"}, {"frequency_cm-1": 252, "symmetry": "A2", "relative_intensity": null, "raman_active": true, "kinetic_energy": "O 73%, Mo 15%"}, {"frequency_cm-1": 257, "symmetry": "A2", "relative_intensity": null, "raman_active": true, "kinetic_energy": "O 78%, Mo 18%"}, {"frequency_cm-1": 257, "symmetry": "A1 (∥ c)", "relative_intensity": 3, "raman_active": true, "kinetic_energy": "O 79%, Mo 19%"}, {"frequency_cm-1": 278, "symmetry": "B2 (∥ b)", "relative_intensity": 19, "raman_active": true, "kinetic_energy": "O 82%"}, {"frequency_cm-1": 294, "symmetry": "A1 (∥ c)", "relative_intensity": 6, "raman_active": true, "kinetic_energy": "O 77%, Mo 22%"}, {"frequency_cm-1": 294, "symmetry": "B1 (∥ a)", "relative_intensity": 0, "raman_active": true, "kinetic_energy": "O 91%"}, {"frequency_cm-1": 296, "symmetry": "A2", "relative_intensity": null, "raman_active": true, "kinetic_energy": "O 90%"}, {"frequency_cm-1": 301, "symmetry": "B2 (∥ b)", "relative_intensity": 0, "raman_active": true, "kinetic_energy": "O 99%"}, {"frequency_cm-1": 328, "symmetry": "A2", "relative_intensity": null, "raman_active": true, "kinetic_energy": "O 88%"}, {"frequency_cm-1": 329, "symmetry": "B2 (∥ b)", "relative_intensity": 0, "raman_active": true, "kinetic_energy": "O 62%, Mo 36%"}, {"frequency_cm-1": 332, "symmetry": "A1 (∥ c)", "relative_intensity": 0, "raman_active": true, "kinetic_energy": "O 80%, Mo 19%"}, {"frequency_cm-1": 334, "symmetry": "B1 (∥ a)", "relative_intensity": 8, "raman_active": true, "kinetic_energy": "O 90%"}, {"frequency_cm-1": 349, "symmetry": "A1 (∥ c)", "relative_intensity": 3, "raman_active": true, "kinetic_energy": "O 92%"}, {"frequency_cm-1": 353, "symmetry": "B2 (∥ b)", "relative_intensity": 0, "raman_active": true, "kinetic_energy": "O 91%"}, {"frequency_cm-1": 362, "symmetry": "B1 (∥ a)", "relative_intensity": 0, "raman_active": true, "kinetic_energy": "O 86%"}, {"frequency_cm-1": 365, "symmetry": "A1 (∥ c)", "relative_intensity": 0, "raman_active": true, "kinetic_energy": "O 86%"}, {"frequency_cm-1": 376, "symmetry": "A2", "relative_intensity": null, "raman_active": true, "kinetic_energy": "O 85%"}, {"frequency_cm-1": 392, "symmetry": "B2 (∥ b)", "relative_intensity": 0, "raman_active": true, "kinetic_energy": "O 89%"}, {"frequency_cm-1": 395, "symmetry": "A2", "relative_intensity": null, "raman_active": true, "kinetic_energy": "O 94%"}, {"frequency_cm-1": 395, "symmetry": "B1 (∥ a)", "relative_intensity": 0, "raman_active": true, "kinetic_energy": "O 95%"}, {"frequency_cm-1": 401, "symmetry": "A1 (∥ c)", "relative_intensity": 0, "raman_active": true, "kinetic_energy": "O 94%"}, {"frequency_cm-1": 415, "symmetry": "B2 (∥ b)", "relative_intensity": 0, "raman_active": true, "kinetic_energy": "O 92%"}, {"frequency_cm-1": 431, "symmetry": "A2", "relative_intensity": null, "raman_active": true, "kinetic_energy": "O 89%"}, {"frequency_cm-1": 445, "symmetry": "B1 (∥ a)", "relative_intensity": 3, "raman_active": true, "kinetic_energy": "O 82%"}, {"frequency_cm-1": 450, "symmetry": "A1 (∥ c)", "relative_intensity": 0, "raman_active": true, "kinetic_energy": "O 91%"}, {"frequency_cm-1": 453, "symmetry": "B2 (∥ b)", "relative_intensity": 7, "raman_active": true, "kinetic_energy": "O 78%"}, {"frequency_cm-1": 466, "symmetry": "A1 (∥ c)", "relative_intensity": 19, "raman_active": true, "kinetic_energy": "O 83%, Mo 16%"}, {"frequency_cm-1": 475, "symmetry": "B2 (∥ b)", "relative_intensity": 12, "raman_active": true, "kinetic_energy": "O 82%"}, {"frequency_cm-1": 524, "symmetry": "A1 (∥ c)", "relative_intensity": 9, "raman_active": true, "kinetic_energy": "O 74%, Se 20%"}, {"frequency_cm-1": 526, "symmetry": "B1 (∥ a)", "relative_intensity": 42, "raman_active": true, "kinetic_energy": "O 81%, Se 17%"}, {"frequency_cm-1": 533, "symmetry": "A2", "relative_intensity": null, "raman_active": true, "kinetic_energy": "O 80%, Se 18%"}, {"frequency_cm-1": 537, "symmetry": "B2 (∥ b)", "relative_intensity": 7, "raman_active": true, "kinetic_energy": "O 78%, Se 17%"}, {"frequency_cm-1": 567, "symmetry": "B1 (∥ a)", "relative_intensity": 100, "raman_active": true, "kinetic_energy": "O 90%", "motion": "stretches Mo–O"}, {"frequency_cm-1": 580, "symmetry": "A2", "relative_intensity": null, "raman_active": true, "kinetic_energy": "O 89%", "motion": "stretches Mo–O"}, {"frequency_cm-1": 661, "symmetry": "A2", "relative_intensity": null, "raman_active": true, "kinetic_energy": "O 85%", "motion": "stretches Se–O"}, {"frequency_cm-1": 662, "symmetry": "A1 (∥ c)", "relative_intensity": 12, "raman_active": true, "kinetic_energy": "O 85%", "motion": "stretches Se–O"}, {"frequency_cm-1": 672, "symmetry": "B2 (∥ b)", "relative_intensity": 24, "raman_active": true, "kinetic_energy": "O 86%", "motion": "stretches Se–O"}, {"frequency_cm-1": 700, "symmetry": "B1 (∥ a)", "relative_intensity": 0, "raman_active": true, "kinetic_energy": "O 84%, Se 16%", "motion": "stretches Se–O"}, {"frequency_cm-1": 703, "symmetry": "A1 (∥ c)", "relative_intensity": 55, "raman_active": true, "kinetic_energy": "O 84%, Se 16%", "motion": "stretches Se–O"}, {"frequency_cm-1": 742, "symmetry": "B2 (∥ b)", "relative_intensity": 24, "raman_active": true, "kinetic_energy": "O 84%", "motion": "stretches Se–O"}, {"frequency_cm-1": 745, "symmetry": "A2", "relative_intensity": null, "raman_active": true, "kinetic_energy": "O 85%", "motion": "stretches Se–O"}, {"frequency_cm-1": 757, "symmetry": "B1 (∥ a)", "relative_intensity": 16, "raman_active": true, "kinetic_energy": "O 89%", "motion": "stretches Mo–O and Se–O"}, {"frequency_cm-1": 827, "symmetry": "B1 (∥ a)", "relative_intensity": 2, "raman_active": true, "kinetic_energy": "O 91%", "motion": "stretches Se–O"}, {"frequency_cm-1": 828, "symmetry": "A2", "relative_intensity": null, "raman_active": true, "kinetic_energy": "O 91%", "motion": "stretches Se–O"}, {"frequency_cm-1": 830, "symmetry": "B2 (∥ b)", "relative_intensity": 0, "raman_active": true, "kinetic_energy": "O 91%", "motion": "stretches Se–O"}, {"frequency_cm-1": 839, "symmetry": "A1 (∥ c)", "relative_intensity": 2, "raman_active": true, "kinetic_energy": "O 91%", "motion": "stretches Se–O"}, {"frequency_cm-1": 895, "symmetry": "B1 (∥ a)", "relative_intensity": 0, "raman_active": true, "kinetic_energy": "O 82%, Mo 17%", "motion": "stretches Mo–O"}, {"frequency_cm-1": 907, "symmetry": "A1 (∥ c)", "relative_intensity": 28, "raman_active": true, "kinetic_energy": "O 83%, Mo 17%", "motion": "stretches Mo–O"}, {"frequency_cm-1": 907, "symmetry": "A2", "relative_intensity": null, "raman_active": true, "kinetic_energy": "O 83%, Mo 17%", "motion": "stretches Mo–O"}, {"frequency_cm-1": 934, "symmetry": "B2 (∥ b)", "relative_intensity": 29, "raman_active": true, "kinetic_energy": "O 84%, Mo 16%", "motion": "stretches Mo–O"}, {"frequency_cm-1": 959, "symmetry": "A2", "relative_intensity": null, "raman_active": true, "kinetic_energy": "O 92%", "motion": "stretches Mo–O"}, {"frequency_cm-1": 961, "symmetry": "B1 (∥ a)", "relative_intensity": 2, "raman_active": true, "kinetic_energy": "O 92%", "motion": "stretches Mo–O"}, {"frequency_cm-1": 964, "symmetry": "B2 (∥ b)", "relative_intensity": 10, "raman_active": true, "kinetic_energy": "O 91%", "motion": "stretches Mo–O"}, {"frequency_cm-1": 969, "symmetry": "A1 (∥ c)", "relative_intensity": 10, "raman_active": true, "kinetic_energy": "O 91%", "motion": "stretches Mo–O"}]}, "structure": {"cell": {"a": 15.847, "b": 7.99, "c": 7.847}, "sites": [["Ba", "4a", 0, 0.2281, 0], ["Mo", "8b", 0.1082, 0.2661, 0.4886], ["Se", "8b", 0.2087, 0.0849, 0.1384], ["O", "4a", 0, 0.184, 0.4106], ["O", "8b", 0.0897, 0.2422, 0.7026], ["O", "8b", 0.0915, 0.4757, 0.4582], ["O", "8b", 0.1409, 0.2263, 0.2258], ["O", "8b", 0.1424, 0.0066, 0.9886], ["O", "8b", 0.2354, 0.2784, 0.5095]], "relaxed_in": "r²SCAN", "starting_structure": "a calculated one from the Materials Project"}, "ground_state": {"method": "r²SCAN", "program": "dft", "energy_above_hull_meV_per_atom": 0, "magnetic_order": "none"}, "notes_on_the_results": {"notes": ["The second strongest line, at 228 cm⁻¹, is 92% as strong as the strongest, so a small error could make them change places.", "The Born charges, as means over directions and each element's atoms, are 3.07 for Ba, 5.79 for Mo, 3.15 for Se and −1.90 for O. A line's dipole needn't follow from the mean Born charges, since their principal values run from 4.43 to 7.61 for Mo, from 1.43 to 4.28 for Se and from −5.70 to −0.62 for O."]}, "run_times": {"this_property": ["r²SCAN DFPT Γ-point phonons, permittivity and Born charges with their ground state (32 atoms, 36 k-points, further k-points of its own for the field's response): 2.8 min on 16 vCPUs (AMD EPYC)."]}}